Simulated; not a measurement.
{"formula": "Tl2PtAs2S6", "space_group": "P-3", "property": "relaxed structure and formation energy", "method": {"name": "r²SCAN+rVV10", "program": "our DFT code"}, "notes": ["A learned potential took the relaxation's first steps, and DFT finished it. No distortion of lower symmetry was looked for, except any that an order of spins or orbitals brings, so the crystal may be unstable against one.", "The values with spin–orbit coupling rest on a further run, with no atom moved. All the others leave it out. In our tests on six compounds, our DFT code and VASP differed by 0.01 eV per atom on average in the coupling's effect on the formation energy.", "The hull is built from a list of measured and predicted phases of these elements, in the same method. Most of those were relaxed by a learned potential and then loosely by DFT, which in a few left the potential's cell as it was.", "In our tests the cohesive energies of 22 transition metals missed by 0.4 eV per atom on average, and a compound carries its elements' errors in proportion.", "Without spin–orbit coupling, which lowers free atoms of Tl, Pb, Bi and Po, the cohesive energy is too high.", "The formation energy is relative to hcp Tl, fcc Pt, grey As and orthorhombic S₈.", "Our list of phases has no other structure of this formula, so none was compared.", "Without spin–orbit coupling, a narrow gap in r²SCAN+rVV10 of a compound of Sb, Te, Hg or Tl can be too wide as well as too narrow."], "values": {"formation_energy_eV_per_atom": -0.348, "energy_above_hull_meV_per_atom": 11, "cohesive_energy_eV_per_atom": 3.57, "band_gap_eV": 0.91, "gap_is_direct": false, "least_direct_gap_eV": 1.27, "density_g_per_cm3": 6.1, "volume_Å3_per_atom": 23.39, "magnetic_order": "none", "formation_energy_with_spin_orbit_eV_per_atom": -0.321, "band_gap_with_spin_orbit_eV": 0.93, "least_direct_gap_with_spin_orbit_eV": 1.28, "dimensions_of_bonding": 3, "is_polar": false, "nearest_neighbours_Å": {"As–S": 2.26, "Pt–S": 2.39, "Tl–As": 3.15}, "neighbours": {"Tl": "1 As at 3.15 Å and 6 S (3 at 3.20 and 3 at 3.37 Å) [3 more S at 3.76 Å]", "Pt": "6 S at 2.39 Å [PtS₆ octahedron, angles 84 to 96°]", "As": "3 S at 2.26 Å and 1 Tl at 3.15 Å", "S": "1 As at 2.26 Å, 1 Pt at 2.39 Å (As–S–Pt 108°) and 2 Tl at 3.20 and 3.37 Å"}, "lowest_mixture_of_other_formulas": [{"formula": "TlAsS2", "space_group": "P2_1/c", "share_of_atoms": 0.727, "formation_energy_eV_per_atom": -0.327, "structure_is_from": "the Materials Project"}, {"formula": "PtS2", "space_group": "P-3m1", "share_of_atoms": 0.273, "formation_energy_eV_per_atom": -0.444, "structure_is_from": "the Materials Project"}], "energy_above_that_mixture_meV_per_atom": 11}, "structure": {"cell": {"a": 6.491, "c": 7.052}, "sites": [["Tl", "2d", "1/3", "2/3", 0.3935], ["Pt", "1a", 0, 0, 0], ["As", "2d", "1/3", "2/3", 0.9466], ["S", "6g", 0.1164, 0.3244, 0.7844]], "relaxed_in": "r²SCAN+rVV10", "before_relaxation": {"source": "a calculated one, made by putting other elements into a structure from the Materials Project or the Crystallography Open Database and relaxing it with the learned potential PET-OMat", "space_group": "P-3", "cell": {"a": 6.567, "c": 7.339}, "sites": [["Tl", "2d", "1/3", "2/3", 0.3912], ["Pt", "1a", 0, 0, 0], ["As", "2d", "1/3", "2/3", 0.9542], ["S", "6g", 0.1048, 0.3262, 0.7958]]}}, "notes_on_the_results": {"notes": ["Through its 6 S, Tl shares a face with 1 As, edges with 3 Tl, and corners with 6 Pt and 3 As. Through its 6 S, Pt shares corners with 12 Tl and 6 As. Through its 3 S, As shares a face with 1 Tl, and corners with 3 Tl and 3 Pt.", "No moments survive from a start with parallel spins.", "The band gap is indirect, from A to a point near k = (0.48, −0.44, 0.41). The least direct gap lies at a point near k = (0.33, −0.3, 0.21). Here k is in the reciprocal axes of the conventional cell."], "on_the_method": {"known_error": "On compounds with a large volume per atom in our tests, it missed measured formation enthalpies by 0.06 eV per atom and volumes by 1.7% on average. Its competing phases and elements may have used any of our builds. Put on one zero, their energies agreed within 0.13 meV per atom in nine of ten, but about one magnetic run in fifty ended in another state."}}, "run_times": {"relaxation_and_ground_state": ["Our DFT code, r²SCAN+rVV10 single point, 2 runs (11 atoms): 11 s (4×4×4 k-mesh) and 13 s (36 k-points, spin-polarised) on 4 vCPUs (Intel Xeon).", "Our DFT code, r²SCAN+rVV10 relaxation (11 atoms, 36 k-points, 9 steps): 24 s on 4 vCPUs (Intel Xeon).", "Our DFT code, r²SCAN+rVV10 relaxation (11 atoms, 144 k-points, 2 steps): 3 s on 16 vCPUs (AMD EPYC).", "Our DFT code, r²SCAN+rVV10 single point with band energies, 3 runs (11 atoms, 5×5×5 k-mesh): from 4 s (bands at 41 k-points) to 7 s (bands at 104 k-points) on 16 vCPUs, summing to 17 s.", "Our DFT code, r²SCAN+rVV10+SOC single point with band energies (11 atoms, 4×4×4 k-mesh, bands at 12 k-points): 7 s on 16 vCPUs (AMD EPYC).", "Together these used 10 vCPU-minutes."]}}